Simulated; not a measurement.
{"formula": "Na3Ce2NpTe6", "space_group": "C2/m", "property": "magnetic ordering temperature, exchange couplings and magnons", "method": {"name": "r²SCAN+rVV10 fit to collinear orders' energies, with a classical Monte Carlo", "program": "The DFT code and UppASD 6.0.2", "known_error": "Our tests had too few crystals with such spins to give its error."}, "notes": ["These values belong to the calculated collinear order, which may well not be the real one, and another order would have others.", "Because of the f moments of Ce and Np, none of the figures below is given as a value.", "The Curie–Weiss temperature is much rougher than an ordering temperature, and can have the wrong sign where couplings compete.", "The remaining notes are on the crystal's structure and ground state.", "r²SCAN leaves the 4f electron of trivalent Ce at the Fermi level, which can make an insulator a metal. A partly filled 4f shell has several states in r²SCAN, and a calculation can end in one that is up to 0.1 eV per atom above the lowest.", "A partly filled 5f shell has several states in r²SCAN, and a calculation can end in one that is up to 0.1 eV per atom above the lowest, with another gap and another ranking of the magnetic orders.", "The ground state's moments on neptunium are the spins alone, without the orbital moments that spin–orbit coupling brings. The real moments on neptunium, and their order, may be quite different, or they may vanish.", "r²SCAN+rVV10 can choose the wrong magnetic order, or give one to a crystal that really has none."], "caution": "Some of these results are doubtful; see the notes after them.", "structure": {"cell": {"a": 7.889, "b": 13.68, "c": 7.847, "beta": 109.63}, "sites": [["Na", "2a", 0, 0, 0], ["Na", "4g", 0, 0.3326, 0], ["Ce", "4h", 0, 0.1667, 0.5], ["Np", "2d", 0, 0.5, 0.5], ["Te", "4i", 0.2507, 0, 0.743], ["Te", "8j", 0.246, 0.3346, 0.7429]], "relaxed_in": "r²SCAN+rVV10", "starting_structure": "a calculated one from the Alexandria database"}, "values": {"curie_temperature_K": null}, "ground_state": {"method": "r²SCAN+rVV10", "program": "dft", "energy_above_hull_meV_per_atom": 0, "magnetic_order": "ferromagnetic", "kind_of_order_is_decided_in_this_method": false}, "notes_on_the_results": {"notes": ["The couplings are from the energies of collinear orders, with the relaxed crystal held. 26 runs were made, in cells of up to 24 atoms, of which 2 are left out, for moments that changed their sizes or directions. The k-meshes have 30 to 60 points.", "They are fitted to E = −Σ J e·e over pairs of unit vectors, so a positive J favours parallel spins. There are 16 couplings, out to 9.1 Å, which take in those of longer bonds. Of the couplings, 5 are too small to tell from none, and taken as none. The fit misses the energies by 0.78 meV per spin, where those energies span 82 meV per spin. The spins are Ce 1.0 and Np 4.0 μB, by the orders' net moments. Spin–orbit coupling is left out, and the functional describes the f moments of Ce and Np badly, so what follows may be far from the truth.", "The chief couplings in meV, each with the first atom's number of such neighbours: Ce–Np +2.3 (2 at 4.56 Å); Ce–Ce +98.7 (1 at 4.56 Å), −7.9 (2 at 4.56 Å), −22.2 (2 at 7.85 Å), +17.6 (2 at 7.89 Å), +3.0 (4 at 7.89 Å), −22.8 (2 at 9.07 Å), +2.2 (2 at 9.07 Å); Np–Np +42.7 (2 at 7.85 Å), −137.2 (2 at 7.89 Å), +42.8 (2 at 9.07 Å).", "All of one atom's couplings add up to: Ce +49.1, Np −94.2 meV.", "Cooled in UppASD, the model ends in a spiral or canted state, 120 meV per spin below this order. That gain is 99.4% of the cooled state's energy. In that state the Ce–Ce pairs at 4.56 Å that are parallel in this order have a mean cosine of −0.31, and the Np–Np pairs at 7.89 Å that are parallel in this order have a mean cosine of −0.96.", "In a classical Monte Carlo (UppASD) the cooled state orders at 395 K, against 1080 K in mean field. That state isn't the collinear order that was calculated. In one direction its order has next to no stiffness, since its layers or chains are hardly coupled or since couplings cancel, and a lone layer or chain of such spins never quite orders. So the Monte Carlo's figure is only an estimate: the temperature at which the order spreads across the finite sample that was simulated, or across one of its layers. Whether and where the real crystal orders would depend on its anisotropy and on quantum fluctuations, which are left out. The Curie–Weiss temperature is −321 K for these classical spins.", "The fit has strong couplings of opposite signs at about 7.8 Å. They may stand in for a longer bond that it lacks, in which case its ordering temperature and magnons may be far off.", "With the same couplings, quantum spins that all had one S would have mean-field and Curie–Weiss temperatures (S + 1)/S times as large as these classical ones. But the model's moments differ in size, and if the real spins do too, no such factor holds.", "The remaining notes are on the crystal's structure and ground state.", "The magnetic order is undecided, since the lowest states are too close to rank with confidence.", "The gap depends on the order: in r²SCAN+rVV10 and on the same k-points, another state, with opposed spins and no net moment, has a gap that is 0.10 eV wider.", "Beside the open 4f shell of trivalent Ce, the gap in r²SCAN+rVV10 usually opens at the 4f levels, and one of this size was typically a third of HSE06's in our tests."]}, "run_times": {"this_property": ["r²SCAN+rVV10 single point, 26 runs (spin-polarised): from 2.0 min (12 atoms, 60 k-points) to 70 min (24 atoms, 32 k-points) on 16 vCPUs (Intel Xeon), summing to 8.4 h.", "r²SCAN+rVV10 single point, with its SCF unconverged (12 atoms, 60 k-points, spin-polarised): 6.8 min on 16 vCPUs (Intel Xeon).", "UppASD, classical Heisenberg Monte Carlo temperature scan with the model's ground state (3 spins and 22 couplings per cell, supercells of some thousands of spins): 75 s on 16 vCPUs (AMD EPYC).", "Together these used 137 vCPU-hours."]}}